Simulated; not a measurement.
{"material": "amorphous Al₇₀La₃₀ oxide", "family": "amorphous high-κ oxides", "design": {"base": "Al", "second": "La", "second_percent": 30, "third": null, "third_percent": 0, "fourth": null, "fourth_percent": 0, "nitrogen": 0}, "nominal_atomic_percent": {"Al": 28.0, "La": 12.0, "O": 60.0}, "method": "One cell of this glass, which learned potentials quenched from the melt and DFT then relaxed. One cell's values scatter about the glass's. Springs kept the hot anions from pairing. So fast a quench leaves more disorder than a real glass has, and the composition may really crystallise or unmix. VASP then calculated the cells in r²SCAN+rVV10 at one k-point, without spin. A cell counts as relaxed if no force is over 0.15 eV/Å. A learned potential proposes how the ions follow a strain or a field, and directions in which it slides are pinned. That can leave one cell's modulus a fifth too high. The moduli are Voigt's averages, an upper bound. Neighbours are counted within 1.32 times the cation's usual distance to its three nearest anions, and their means are over the cations. The mean bond length averages each kind of bond's median. The formation energy is from the elements' crystals and molecules, whose runs had their own cutoff and k-meshes, with no correction. The electrons' responses are plain r²SCAN's. The spectrum is of independent electrons on a finer mesh, with the empty bands raised by HSE06's shift. Tauc's line is fitted where α is 30,000 to 200,000 per cm, and no gap is given where it ends well below the cells' lowest transitions. The index is at 633 nm, from ε∞ in a finite field, with that spectrum's dispersion.", "check_against_measurements": {"summary": "Against measurements on dense films and bulk glasses of oxides and oxynitrides, this method's mean error, and its root-mean-square error in a change, were: density 1% low and 5% (45 cases); Young's modulus 18% low and 21% (29 cases); index 1% high and 3% (34 cases); dielectric constant κ 3% low and 37% (76 cases); Tauc gap 13% low and 23% (31 cases, and 1 with no value). Over amorphous materials of all sorts, they were 1% high and 2% for 50 bond lengths, and 1% high and 13% for 53 coordination numbers. No formation energy or thermal conductivity was compared.", "properties": {"density": {"bar": "met", "least_change_taken_as_resolved": "12%"}, "Young's modulus": {"bar": "missed, with an error in a change of 21% (23% among films), against a bar of 11% and 64% for predicting no change", "least_change_taken_as_resolved": "26%"}, "refractive index": {"bar": "missed, with an error in a change of 4.1% among films, against a bar of 3.5% and 19% for predicting no change", "least_change_taken_as_resolved": "7%"}, "dielectric constant κ": {"bar": "missed, with an error in a change of 37% (45% among films), against a bar of 15% and 90% for predicting no change", "least_change_taken_as_resolved": "57%"}, "Tauc gap": {"bar": "missed, with an error in a change of 23%, against a bar of 9% and 39% for predicting no change", "least_change_taken_as_resolved": "26%"}, "mean bond length": {"bar": "missed, with an error in a change of 2.7% among films, against a bar of 2% and 22% for predicting no change", "least_change_taken_as_resolved": "4%"}, "mean coordination number": {"bar": "missed, with an error in a change of 13% (15% among films), against a bar of 10% and 69% for predicting no change", "least_change_taken_as_resolved": "17%"}}}, "known_limit": "In the comparison with measurements, five of nine films with much La or Zr had a calculated κ of 1.6 to 1.8 times the measured one, though two of LaLuO₃ had a third too little. So a rise in κ that comes from adding either may not be real.", "atoms_in_the_cell": {"Al": 28, "La": 12, "O": 60}, "density_g_per_cm3": 4.129, "youngs_modulus_gpa": 94.181, "mean_coordination": 4.95, "mean_bond_length_angstrom": 2.081, "formation_energy_ev_per_atom": -3.387, "static_dielectric_constant": 11.389, "refractive_index": 1.773, "tauc_gap_ev": 6.012, "bulk_modulus_gpa": 73.379, "shear_modulus_gpa": 36.616, "electronic_dielectric_constant": 3.083, "hse06_gap_between_levels_at_gamma_ev": 5.208, "failures": [], "structure_from_the_learned_potential": {"cubic_cell_side_angstrom": 11.054, "positions_angstrom": {"Al": [[8.181, 8.344, 0.305], [10.255, 8.198, 8.806], [5.244, 2.792, 4.056], [4.282, 8.796, 6.103], [4.722, 10.821, 3.366], [7.194, 8.525, 5.792], [7.853, 10.106, 8.191], [4.238, 9.09, 0.962], [1.61, 5.61, 1.139], [2.479, 3.511, 6.943], [1.282, 7.198, 3.148], [0.159, 2.749, 0.269], [6.667, 8.974, 2.69], [9.622, 9.282, 5.975], [6.491, 5.491, 0.583], [3.264, 6.082, 6.98], [7.565, 4.237, 3.122], [10.348, 3.203, 2.929], [1.891, 1.714, 9.266], [0.356, 8.482, 0.287], [1.809, 10.075, 2.515], [0.698, 4.823, 4.949], [6.173, 10.785, 10.352], [6.16, 2.42, 1.145], [10.537, 0.14, 8.002], [9.714, 2.431, 5.873], [3.511, 6.665, 10.246], [5.726, 4.008, 6.991]], "La": [[6.513, 6.972, 8.778], [2.573, 2.499, 2.444], [8.887, 5.325, 6.872], [2.747, 9.735, 9.232], [4.093, 3.485, 9.972], [9.749, 0.059, 2.777], [9.781, 5.438, 10.433], [7.955, 2.473, 9.246], [1.511, 11.042, 5.559], [8.945, 6.77, 3.463], [4.689, 6.318, 3.591], [4.841, 0.951, 7.044]], "O": [[3.744, 7.165, 5.697], [5.717, 2.812, 5.711], [6.768, 1.141, 0.123], [0.86, 3.66, 3.649], [8.015, 10.054, 6.331], [4.002, 4.477, 7.301], [0.833, 8.537, 9.651], [6.63, 2.756, 2.877], [1.361, 0.505, 3.325], [7.131, 9.352, 10.496], [0.973, 0.33, 8.825], [8.426, 8.42, 8.392], [3.522, 6.989, 8.505], [10.379, 9.921, 4.567], [3.205, 9.866, 7.01], [7.715, 6.658, 0.12], [6.419, 5.594, 6.968], [0.525, 7.074, 1.416], [0.554, 9.872, 1.309], [3.522, 10.26, 2.106], [6.747, 3.803, 0.205], [4.424, 2.587, 0.999], [6.584, 5.525, 2.334], [1.824, 8.738, 3.624], [0.503, 4.294, 1.059], [4.273, 1.392, 3.714], [9.553, 2.083, 4.12], [9.167, 4.415, 2.421], [5.358, 8.129, 1.874], [10.064, 3.112, 10.096], [3.074, 8.069, 0.141], [6.341, 10.652, 2.768], [9.034, 0.198, 8.812], [10.371, 6.481, 8.478], [4.533, 9.937, 4.829], [8.057, 4.994, 9.041], [5.852, 8.497, 6.908], [1.941, 5.071, 6.18], [0.177, 6.364, 4.228], [4.19, 4.101, 3.642], [8.832, 7.706, 5.698], [6.735, 8.046, 4.177], [5.126, 5.975, 10.588], [2.519, 6.059, 2.592], [6.381, 11.016, 8.584], [2.53, 5.351, 10.759], [4.608, 10.127, 10.682], [1.735, 2.067, 10.989], [10.664, 1.083, 6.536], [10.664, 9.462, 7.397], [7.868, 5.113, 4.598], [8.308, 8.765, 2.024], [9.779, 8.22, 10.708], [3.552, 1.158, 9.003], [1.902, 3.293, 8.556], [10.554, 4.002, 5.888], [5.752, 2.904, 8.378], [8.44, 2.889, 6.981], [2.696, 1.956, 6.189], [10.548, 1.945, 1.682]]}}, "structure_relaxed_by_dft": {"cubic_cell_side_angstrom": 11.08, "positions_angstrom": {"Al": [[8.204, 8.404, 0.244], [10.3, 8.176, 8.844], [5.275, 2.797, 4.053], [4.268, 8.822, 6.113], [4.718, 10.844, 3.371], [7.19, 8.556, 5.865], [7.879, 10.068, 8.436], [4.227, 9.071, 0.982], [1.601, 5.611, 1.16], [2.521, 3.511, 6.923], [1.285, 7.204, 3.186], [0.165, 2.74, 0.241], [6.673, 8.975, 2.702], [9.6, 9.305, 6.028], [6.465, 5.569, 0.584], [3.253, 6.096, 6.975], [7.619, 4.295, 3.089], [10.376, 3.237, 2.878], [1.93, 1.703, 9.252], [0.362, 8.484, 0.314], [1.799, 10.084, 2.548], [0.7, 4.812, 4.959], [6.166, 10.875, 10.386], [6.151, 2.527, 1.144], [10.552, 0.117, 8.004], [9.723, 2.412, 5.854], [3.476, 6.675, 10.259], [5.756, 3.996, 6.97]], "La": [[6.507, 6.906, 8.753], [2.56, 2.497, 2.456], [8.97, 5.325, 6.893], [2.751, 9.757, 9.261], [4.099, 3.507, 9.975], [9.739, 0.064, 2.772], [9.751, 5.435, 10.486], [7.972, 2.47, 9.241], [1.526, 11.054, 5.608], [8.985, 6.859, 3.521], [4.69, 6.31, 3.62], [4.893, 0.923, 7.056]], "O": [[3.721, 7.198, 5.698], [5.744, 2.776, 5.711], [6.691, 1.229, 0.118], [0.856, 3.67, 3.642], [8.015, 10.04, 6.488], [4.038, 4.501, 7.254], [0.827, 8.59, 9.695], [6.651, 2.824, 2.868], [1.389, 0.491, 3.371], [7.358, 9.592, 10.419], [1.015, 0.344, 8.726], [8.457, 8.352, 8.477], [3.501, 6.982, 8.515], [10.266, 9.868, 4.535], [3.186, 9.863, 7.042], [7.637, 6.753, 0.039], [6.474, 5.572, 6.927], [0.525, 7.077, 1.45], [0.546, 9.877, 1.341], [3.518, 10.25, 2.119], [6.778, 3.886, 0.202], [4.412, 2.728, 1.02], [6.609, 5.588, 2.337], [1.802, 8.755, 3.666], [0.523, 4.263, 1.077], [4.307, 1.41, 3.656], [9.561, 2.127, 4.086], [9.204, 4.465, 2.347], [5.362, 8.122, 1.886], [10.077, 3.127, 10.115], [3.046, 8.08, 0.144], [6.33, 10.652, 2.759], [9.098, 0.193, 8.893], [10.442, 6.453, 8.534], [4.518, 10.026, 4.88], [8.076, 5.0, 9.033], [5.816, 8.505, 6.943], [1.953, 5.07, 6.176], [0.175, 6.363, 4.262], [4.218, 4.124, 3.708], [8.82, 7.709, 5.771], [6.761, 8.11, 4.223], [5.096, 5.991, 10.59], [2.518, 6.064, 2.615], [6.406, 0.013, 8.622], [2.51, 5.36, 10.795], [4.69, 10.042, 10.708], [1.732, 2.041, 10.975], [10.631, 1.018, 6.496], [10.674, 9.452, 7.431], [7.968, 5.141, 4.575], [8.288, 8.77, 1.982], [9.823, 8.166, 10.759], [3.593, 1.12, 9.046], [1.983, 3.289, 8.554], [10.615, 3.956, 5.917], [5.761, 2.927, 8.382], [8.465, 2.885, 6.983], [2.72, 1.936, 6.193], [10.579, 1.942, 1.662]]}}, "run_times": ["melt and quench on the learned potential PET-MAD-S 1.6 (with VASP's single points, to correct its pressure), 6 runs (100 atoms): 3,634 to 8,168 s each on 4 vCPUs (AMD EPYC, Intel Xeon).", "r²SCAN+rVV10 relaxation in VASP, 6 runs (100 atoms): 486 to 1,492 s each on 16 vCPUs (AMD EPYC).", "r²SCAN response to a field in VASP, 4 runs (100 atoms): 1,799 to 2,536 s each on 16 vCPUs (AMD EPYC).", "r²SCAN+rVV10 force constants in VASP, 4 runs (100 atoms): 505 to 909 s each on 16 vCPUs (AMD EPYC).", "r²SCAN+rVV10 elastic constants in VASP, 5 runs (100 atoms): 1,264 to 2,963 s each on 16 vCPUs (AMD EPYC, Intel Xeon).", "HSE06 levels in VASP, 4 runs (100 atoms): 144 to 314 s each on 16 vCPUs (AMD EPYC, Intel Xeon).", "r²SCAN optical spectrum in VASP, 4 runs (100 atoms): 649 to 874 s each on 16 vCPUs (AMD EPYC, Intel Xeon).", "r²SCAN+rVV10 elastic constants in VASP, with no result: 1,528 s on 16 vCPUs (AMD EPYC)."]}